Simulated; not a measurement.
{"formula": "TaNi14Sn", "space_group": "P4/mmm", "property": "Mössbauer parameters", "of": {"nucleus": "119Sn"}, "method": {"name": "r²SCAN", "program": "dft", "known_error": "In our tests its isomer shifts missed 27 measured ones by 0.12 mm/s on average, and its splittings were typically a quarter off, and too large for tin(II)."}, "notes": ["The parameters are for atoms at rest. Velocities are for the γ ray of 23.87 keV. The splitting has the sign of eQVzz, for the excited level's tabulated quadrupole moment Q of −132 mb (Stone, IAEA, INDC(NDS)-0833, 2021).", "The hyperfine field rests on the calculated magnetic order, leaves out its orbital and dipolar parts, and isn't given as a value. At Sb in Pd₂MnSb it was 15% too large (Phys. Rev. C 13, OSTI 7362589).", "The isomer shift is against CaSnO₃ or SnO₂, from the density at the nucleus by a straight line that is fitted to the measured shifts of 27 sites. How well it ranks similar crystals hasn't been tested.", "Spin–orbit coupling is left out, which can move the gradients at and beside Ta and Sn. In our tests it moved some heavy elements' by next to nothing, and Bi's in Bi₂Se₃ by over half.", "The gradients are those of the magnetic state, whose order, uneven filling of the orbitals or slight distortion can give a site a gradient or an asymmetry that the structure's symmetry forbids.", "The remaining notes are on the crystal's structure and ground state.", "r²SCAN can give a metal moments that are too large, or that the real one lacks, and can choose the wrong order."], "caution": "The crystal's structure or ground state is in some doubt; see the notes after the results.", "structure": {"cell": {"a": 5.073, "c": 7.104}, "sites": [["Ta", "1a", 0, 0, 0], ["Ni", "1b", 0, 0, 0.5], ["Ni", "1d", 0.5, 0.5, 0.5], ["Ni", "2e", 0, 0.5, 0.5], ["Ni", "2f", 0, 0.5, 0], ["Ni", "8r", 0.2472, 0.2472, 0.2634], ["Sn", "1c", 0.5, 0.5, 0]], "relaxed_in": "r²SCAN", "starting_structure": "a calculated one from the Alexandria database"}, "values": {"sites": {"Sn": {"isomer_shift_mm_per_s": 1.21, "quadrupole_splitting_mm_per_s": -0.09, "Vzz_1e21_V_per_m2": 1.04, "asymmetry": 0, "Vzz_axis": "along c", "contact_hyperfine_field_T": null}}}, "ground_state": {"method": "r²SCAN", "program": "dft", "energy_above_hull_meV_per_atom": 54, "magnetic_order": "antiferromagnetic", "kind_of_order_is_decided_in_this_method": false}, "notes_on_the_results": {"notes": ["At Sn the calculation gives a contact hyperfine field of zero.", "By Löwdin's projections, Sn's valence shell holds 1.38 s and 3.21 p electrons, of which the p orbital along the axis of Vzz holds 1.08 electrons, and the two across it 1.07 each on average. These counts move charge from anions to cations, so they compare only between sites with like neighbours, and to about 0.03 electron. In our tests an imbalance of under 0.2 electron followed the gradient poorly. In a few test crystals an s electron was worth about +3.6 mm/s of shift, and a p electron −0.4.", "The remaining notes are on the crystal's structure and ground state.", "The magnetic order is undecided, since the lowest states are too close to rank with confidence."]}, "run_times": {"this_property": ["r²SCAN single point with electric field gradients, 2 runs (32 atoms, spin-polarised): 67 s (128 k-points) and 94 s (294 k-points) on 16 vCPUs (Intel Xeon).", "r²SCAN single point (32 atoms, 588 k-points, spin-polarised): 3.8 min on 16 vCPUs (Intel Xeon).", "Together these used 1.7 vCPU-hours."]}}